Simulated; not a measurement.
{"formula": "YCo", "space_group": "R-3m", "property": "orbital make-up of the electronic states", "method": {"name": "r²SCAN+rVV10, with Löwdin's projections of the states", "program": "our DFT code", "known_error": "In our tests on 61 crystals, our DFT code and VASP agreed within 0.05 eV on a centre and 1 point on a share nine times in ten, but another choice of orbitals often changes a share by 10 to 60% of itself, and typically moves a centre by 0.1 eV, or by 0.3 for an early metal's d and 0.7 for a metal's p."}, "notes": ["Our DFT code projects the states on free atoms' orbitals, made orthogonal by Löwdin's method, and our own script averages over energy, so counts and shares are approximate.", "A shell's centre is the mean energy of the middle 80% of its filled states, over all its element's atoms, and its marks are the means around their 10% and 90% points. Its count includes its share of the bonds, so a formally empty shell has one too.", "Energies are from the Fermi level, and states are counted down to −12 eV, or −17 for Y 4d. A shell may have gaps between its marks, so its centre is a mean and needn't be a level. Weight in a distant band can pull a mark far out, and the centre too.", "Densities of states are of both spins, and are converged to about 5%, except beside narrow peaks and in dips. Those at the Fermi level are averaged over about 0.1 eV, so beside a steep edge they take in its tail.", "The rest of the states lies in shells that aren't named, such as most elements' outer s, or in no orbital, as between the atoms. Most metals' empty p shells aren't projected on, so their neighbours' counts and shares take in part of that weight.", "The d shell of Y is wide enough to take in part of the neighbours' states, so its weight in the filled states and at the Fermi level can be too high.", "The remaining notes are on the crystal's structure and ground state.", "r²SCAN+rVV10 can give a metal moments that are too large, or that the real one lacks, and can choose the wrong order."], "structure": {"cell": {"a": 3.89, "c": 20.66}, "sites": [["Y", "6c", 0, 0, 0.091], ["Co", "6c", 0, 0, 0.3309]], "relaxed_in": "r²SCAN+rVV10", "starting_structure": "a calculated one from the Open Quantum Materials Database"}, "values": {"filled_shells": {"Y 4d": {"electrons_per_atom": 2.0, "centre_eV": -1.82, "lower_mark_eV": -3.9, "upper_mark_eV": -0.4}, "Co 3d": {"electrons_per_atom": 7.8, "centre_eV": -2.6, "lower_mark_eV": -4.1, "upper_mark_eV": -1.2}}, "states_at_the_fermi_level_per_eV_per_atom": 0.58, "mean_states_per_eV_per_atom_in_ranges_from_the_fermi_level": {"−1.5 to 0 eV": 0.8, "−0.3 to 0 eV": 0.48, "0 to 0.3 eV": 0.81, "0 to 1.5 eV": 1.19}, "shares_at_the_fermi_level_percent": {"Y 4d": 57, "Co 3d": 27, "the rest": 15}, "states_at_the_fermi_level_per_eV_per_atom_of_its_element": {"Y 4d": 0.66, "Co 3d": 0.32}}, "ground_state": {"method": "r²SCAN+rVV10", "program": "our DFT code", "energy_above_hull_meV_per_atom": 0, "magnetic_order": "antiferromagnetic"}, "notes_on_the_results": {"notes": ["Within 1.5 eV of the Fermi level the density of states, per eV and atom and averaged over about 0.1 eV, is highest (1.69) at +1.40 eV. Within 1.5 eV of the Fermi level it is lowest (0.42) at −0.20 eV."]}, "run_times": {"this_property": ["Our DFT code, r²SCAN+rVV10 single point with density of states (8 atoms, 11×11×11 k-mesh, 20×20×20 k-mesh for the density of states, spin-polarised): 77 s on 16 vCPUs (AMD EPYC)."]}}